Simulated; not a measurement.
{"material": "amorphous SiO₂/largely crystalline HfO₂ with an oxide layer of 50% Al and 50% Ce, at 10.9×10¹⁴ cations/cm²", "family": "thinner and thicker dipole layers between amorphous silica and largely crystalline hafnia", "design": {"dopant": "Al", "codopant": "Ce", "share": 50, "cations": 12}, "added_cations_1e14_per_cm2": {"Al": 5.44, "Ce": 5.44}, "method": "Learned potentials made this structure. NEP89 quenched the two films, and PET-MAD relaxed them, and then, with every mass set to 25 u, melted the middle of the stack at 5000 K, held it at 3200 K for 4.5 ps, cooled it to 1400 K in 9 ps and then to 100 K, and relaxed it. r²SCAN at 500 eV (PAW, Γ point, dipole correction) then relaxed it for up to 12 steps, towards 0.12 eV/Å. Atoms tagged 0 stayed where the potentials put them, and those tagged 2 moved as one body. The undoped stacks' and crystalline oxides' values were calculated beforehand in the DFT code, with the same PAW files. A threshold shift is the vacuum step of a blank, which is the same stack with a layer of HfO₂, less this stack's. The blank's layer has as many cations as this one. What HSE06 adds to the blank is taken from a blank with eight. No cell was tested for whether bonds still join the silica to the hafnia.", "check_against_measurements": "At this dose the method failed its check. With La, Al and Y, mean shifts from the blank were 0.37 V off, where predicting no shift gives 0.29, though the three came out in the measured order. From the stack with no layer, which wasn't the check's zero, they were 0.20 V off. The measured values were interpolated or scaled from other doses, and the other elements and quantities are unchecked at this one. Measured with Al alone, in other stacks: +40 mV for each 10¹⁴/cm² (Suarez-Segovia et al., IEEE Electron Device Letters), and +0.12 V for 0.56 nm of its oxide (Zheng et al., IEEE Transactions on Electron Devices, 2022). No measured shift was compared for Ce.", "limits": "There is no silicon channel, gate metal or fixed charge, and the layer was put at the interface by hand. The potentials have no explicit long-range electrostatics. PET-MAD's energies favour large dipoles more than r²SCAN's do, so it probably exaggerates differences between layers. The slab's free faces can set its gap. The melt's height is fixed by an assumed volume for each oxide, which the added thickness mostly repeats.", "note": "This is one small glass. Its step scatters from glass to glass by 0.6 to 1.2 V, depending on the layer, so only the mean of many is a prediction. A state's shares are as the DFT code divides it among the atoms, and another division would give other shares.", "zero_of_the_shifts": "The blank only adds HfO₂ to HfO₂, which should shift nothing, yet its vacuum step lies 0.41 ± 0.05 V from that of the stack with no layer, for an unknown cause. So the zero of these shifts is unsure by about that much, and those from the blank were mostly more negative than the measured ones.", "threshold_shift_of_all_cells_V": {"mean": -0.475, "standard_error": 0.065, "cells": 122, "mean_from_the_stack_with_no_layer": -0.058}, "r2SCAN": {"vacuum_step_hafnia_less_silica_eV": -0.647, "slab_gap_eV": 1.129, "highest_filled_state_shares": {"Si": 0.0, "O": 0.94, "Hf": 0.05, "Al": 0.01, "Ce": 0.01}, "lowest_empty_state_shares": {"Si": 0.0, "O": 0.04, "Hf": 0.0, "Al": 0.0, "Ce": 0.95}, "threshold_shift_V": -0.958, "largest_force_left_eV_per_angstrom": 0.148, "dopants": {"Al": {"effective_coordination_number": 4.16, "oxygen_bond_angstrom": 1.787, "share_of_its_oxygens_on_Si": 0.35, "share_of_its_oxygens_on_Hf": 0.61}, "Ce": {"effective_coordination_number": 5.12, "oxygen_bond_angstrom": 2.243, "share_of_its_oxygens_on_Si": 0.33, "share_of_its_oxygens_on_Hf": 0.6}}, "Si_O_Si_bridges": 41, "oxygens_on_one_Si": 14, "O_O_bonds": 0}, "structure_from_the_learned_potentials": {"cell_angstrom": [10.5, 10.5, 30.0], "elements": "Si Si Si O Si O Si O O O O Si Si Si Si O O Si O Si Si O O Si O Si O O Si O O Si O Si O Si Si O Si Si Si O O O O O O O O Si O O O O Si O O O O O O O O O O O O O O O O O O Hf Hf O O O O O O O O O Hf O O O O O O O O Hf O O O Hf O Hf O O Hf O Hf Hf Hf O O O Hf O O Hf Hf O O Hf O O Hf Hf O O O Hf Hf O O Hf Hf O Hf O O O O Hf Hf O O Hf O O Al O O O Ce O Al O O O O Ce O Al O O Ce O O Ce O O Al O O O Al Ce Al O O O Ce", "tags": "101111000111011101011101101001101000010001110000010101001001000001010111211112112111222122212111221211221122222222112222112121111211212112121221111111111111111111111111111111111", "positions_angstrom": [[2.964, 7.182, 11.332], [4.583, 10.281, 6.227], [5.487, 5.973, 11.166], [0.135, 2.092, 11.678], [9.474, 8.586, 12.003], [8.273, 3.773, 10.247], [7.96, 3.932, 8.612], [3.571, 0.845, 5.469], [2.392, 4.998, 7.731], [1.499, 3.606, 13.269], [5.977, 6.782, 9.827], [7.162, 1.235, 17.374], [2.43, 1.911, 5.986], [2.418, 10.292, 11.121], [4.331, 3.111, 10.556], [3.27, 0.684, 10.063], [4.439, 0.126, 7.83], [1.174, 3.363, 11.695], [9.932, 1.533, 7.485], [9.227, 4.84, 11.074], [10.083, 0.726, 11.046], [4.439, 6.935, 11.93], [4.771, 2.489, 9.007], [5.277, 10.454, 15.421], [4.841, 4.623, 10.544], [3.667, 1.329, 8.631], [3.016, 6.456, 9.879], [2.744, 3.464, 5.558], [8.448, 7.494, 6.784], [8.063, 7.956, 12.48], [2.6, 0.218, 12.701], [3.612, 7.319, 6.514], [1.883, 6.603, 12.349], [7.721, 10.218, 6.045], [0.664, 5.128, 5.865], [2.115, 6.365, 8.562], [6.062, 6.389, 8.252], [9.255, 10.216, 12.037], [2.249, 4.91, 6.106], [8.604, 1.15, 8.339], [9.87, 1.815, 5.881], [2.667, 3.14, 10.985], [8.829, 6.154, 10.197], [0.642, 6.329, 9.113], [9.361, 3.34, 5.544], [0.924, 1.578, 5.416], [7.606, 2.42, 8.154], [9.434, 7.773, 8.061], [8.337, 8.736, 5.743], [9.841, 7.154, 9.459], [4.711, 6.505, 7.392], [4.988, 2.374, 11.844], [7.852, 10.403, 7.658], [0.916, 10.478, 10.574], [9.651, 4.77, 6.287], [9.295, 4.494, 7.86], [10.042, 8.308, 10.53], [6.132, 10.405, 5.7], [3.072, 6.178, 5.458], [8.965, 5.084, 12.652], [4.128, 8.732, 5.928], [7.008, 7.414, 7.477], [8.808, 6.131, 5.953], [6.715, 4.896, 8.242], [2.352, 7.602, 7.523], [10.495, 8.348, 13.187], [8.712, 0.802, 5.302], [2.801, 8.753, 11.018], [2.51, 1.845, 7.613], [9.026, 0.93, 9.855], [6.504, 5.54, 12.341], [0.303, 4.473, 10.924], [8.663, 1.794, 24.625], [3.622, 6.862, 20.428], [8.417, 0.15, 20.471], [1.364, 5.392, 17.386], [7.261, 4.926, 19.874], [8.632, 3.545, 22.67], [9.858, 0.086, 18.881], [7.79, 6.77, 14.958], [0.978, 8.78, 24.698], [4.854, 8.832, 17.914], [9.734, 5.309, 20.971], [2.071, 3.253, 18.911], [4.787, 5.282, 23.155], [8.666, 8.787, 24.634], [8.63, 0.034, 22.678], [9.774, 8.776, 20.902], [5.907, 3.536, 22.858], [3.417, 1.787, 24.637], [8.635, 7.045, 22.669], [0.893, 8.864, 17.274], [0.662, 7.039, 22.869], [0.666, 5.15, 19.265], [1.724, 10.124, 20.259], [7.393, 2.783, 17.699], [3.418, 8.778, 24.625], [7.376, 7.036, 24.251], [2.191, 7.428, 19.06], [10.043, 5.291, 23.156], [7.14, 8.993, 20.482], [7.388, 1.844, 20.672], [7.371, 3.54, 24.251], [3.383, 7.016, 22.677], [0.655, 8.816, 19.313], [0.755, 1.705, 19.522], [10.043, 8.786, 23.168], [3.377, 0.039, 22.68], [3.378, 3.527, 22.671], [3.416, 5.274, 24.631], [10.043, 1.788, 23.163], [0.976, 1.789, 24.693], [0.973, 5.288, 24.689], [7.374, 0.038, 24.259], [5.419, 9.774, 19.428], [0.864, 0.298, 14.93], [0.655, 3.538, 22.872], [2.127, 0.034, 24.268], [6.227, 8.784, 24.682], [0.656, 0.036, 22.885], [8.481, 3.455, 20.572], [8.995, 7.104, 16.494], [6.222, 5.287, 24.68], [7.6, 7.53, 17.808], [8.663, 5.295, 24.622], [5.636, 7.279, 16.973], [3.423, 3.498, 20.563], [8.269, 0.658, 16.347], [4.5, 1.782, 21.174], [2.126, 7.03, 24.262], [2.022, 7.192, 16.697], [4.392, 8.759, 20.933], [4.786, 1.788, 23.16], [10.035, 3.418, 19.223], [6.224, 1.793, 24.684], [9.85, 1.656, 21.059], [6.273, 5.217, 17.194], [4.794, 8.782, 23.158], [10.416, 0.234, 16.615], [5.902, 0.037, 22.874], [10.027, 6.94, 18.854], [2.127, 3.534, 24.259], [5.908, 7.032, 22.86], [4.65, 5.177, 21.066], [7.798, 6.343, 13.238], [2.296, 8.302, 14.722], [10.256, 2.379, 16.374], [7.619, 3.753, 14.951], [6.91, 2.846, 13.326], [3.917, 0.573, 19.177], [1.204, 7.292, 13.783], [3.85, 6.727, 16.341], [5.951, 8.992, 15.555], [7.094, 0.288, 18.695], [5.639, 0.982, 16.699], [3.432, 2.066, 17.483], [4.64, 3.532, 18.877], [2.276, 9.997, 14.364], [5.03, 6.538, 18.983], [6.054, 0.588, 14.131], [0.434, 4.024, 15.638], [2.565, 2.998, 15.758], [8.409, 1.443, 13.609], [8.065, 10.01, 14.315], [9.14, 5.06, 16.763], [2.027, 1.979, 21.027], [5.753, 4.899, 18.893], [5.014, 3.205, 14.436], [3.676, 0.255, 15.231], [9.332, 9.006, 15.774], [3.12, 0.547, 20.912], [3.405, 2.409, 13.712], [7.591, 4.191, 16.643], [0.606, 6.44, 15.227], [1.547, 0.98, 17.735], [2.166, 5.275, 20.566], [8.263, 7.063, 20.267]]}, "structure_after_r2SCAN": {"cell_angstrom": [10.5, 10.5, 30.0], "elements": "Si Si Si O Si O Si O O O O Si Si Si Si O O Si O Si Si O O Si O Si O O Si O O Si O Si O Si Si O Si Si Si O O O O O O O O Si O O O O Si O O O O O O O O O O O O O O O O O O Hf Hf O O O O O O O O O Hf O O O O O O O O Hf O O O Hf O Hf O O Hf O Hf Hf Hf O O O Hf O O Hf Hf O O Hf O O Hf Hf O O O Hf Hf O O Hf Hf O Hf O O O O Hf Hf O O Hf O O Al O O O Ce O Al O O O O Ce O Al O O Ce O O Ce O O Al O O O Al Ce Al O O O Ce", "tags": "101111000111011101011101101001101000010001110000010101001001000001010111211112112111222122212111221211221122222222112222112121111211212112121221111111111111111111111111111111111", "positions_angstrom": [[3.016, 7.156, 11.277], [4.583, 10.281, 6.227], [5.577, 6.053, 11.168], [0.236, 2.126, 11.585], [9.733, 8.666, 12.038], [8.252, 3.811, 10.261], [7.96, 3.932, 8.612], [3.571, 0.845, 5.469], [2.392, 4.998, 7.731], [1.546, 3.687, 13.134], [6.007, 6.839, 9.808], [7.171, 1.424, 17.092], [2.43, 1.911, 5.986], [2.42, 10.25, 11.039], [4.355, 3.176, 10.492], [3.277, 0.673, 10.036], [4.439, 0.126, 7.83], [1.217, 3.434, 11.573], [9.932, 1.533, 7.485], [9.24, 4.887, 11.046], [10.13, 0.771, 10.999], [4.494, 6.99, 11.902], [4.771, 2.489, 9.007], [5.236, 10.653, 15.173], [4.994, 4.642, 10.603], [3.667, 1.329, 8.631], [3.066, 6.385, 9.853], [2.744, 3.464, 5.558], [8.448, 7.494, 6.784], [8.451, 7.942, 12.691], [2.681, 0.22, 12.576], [3.612, 7.319, 6.514], [1.999, 6.519, 12.33], [7.721, 10.218, 6.045], [0.664, 5.128, 5.865], [2.115, 6.365, 8.562], [6.062, 6.389, 8.252], [9.342, 10.264, 12.031], [2.249, 4.91, 6.106], [8.604, 1.15, 8.339], [9.87, 1.815, 5.881], [2.699, 3.25, 10.844], [8.82, 6.191, 10.178], [0.656, 6.37, 9.132], [9.361, 3.34, 5.544], [0.924, 1.578, 5.416], [7.606, 2.42, 8.154], [9.434, 7.773, 8.061], [8.337, 8.736, 5.743], [9.849, 7.185, 9.459], [4.711, 6.505, 7.392], [4.964, 2.365, 11.743], [7.852, 10.403, 7.658], [0.924, 10.478, 10.485], [9.651, 4.77, 6.287], [9.295, 4.494, 7.86], [10.061, 8.347, 10.512], [6.132, 10.405, 5.7], [3.072, 6.178, 5.458], [9.06, 5.122, 12.633], [4.128, 8.732, 5.928], [7.008, 7.414, 7.477], [8.808, 6.131, 5.953], [6.715, 4.896, 8.242], [2.352, 7.602, 7.523], [11.032, 8.648, 12.936], [8.712, 0.802, 5.302], [2.784, 8.706, 10.903], [2.51, 1.845, 7.613], [9.017, 0.952, 9.86], [6.634, 5.716, 12.331], [0.298, 4.504, 10.814], [8.681, 1.938, 24.263], [3.658, 7.042, 20.079], [8.403, 0.288, 20.158], [1.533, 5.526, 17.098], [7.271, 5.08, 19.633], [8.651, 3.689, 22.308], [9.843, 0.187, 18.547], [7.683, 6.906, 15.068], [0.997, 8.924, 24.336], [5.081, 9.013, 17.373], [9.765, 5.412, 20.608], [2.046, 3.334, 18.564], [4.806, 5.426, 22.793], [8.685, 8.93, 24.272], [8.648, 0.178, 22.316], [9.797, 8.898, 20.548], [5.926, 3.68, 22.496], [3.436, 1.931, 24.275], [8.654, 7.188, 22.307], [0.588, 8.808, 16.909], [0.681, 7.183, 22.507], [0.629, 5.193, 18.9], [1.736, 10.263, 19.93], [7.467, 2.956, 17.418], [3.437, 8.922, 24.263], [7.395, 7.18, 23.889], [2.383, 7.785, 18.604], [10.061, 5.434, 22.794], [7.15, 9.115, 20.168], [7.385, 1.972, 20.369], [7.39, 3.684, 23.889], [3.402, 7.16, 22.315], [0.645, 8.989, 18.975], [0.758, 1.787, 19.202], [10.061, 8.929, 22.806], [3.396, 0.183, 22.318], [3.397, 3.671, 22.309], [3.435, 5.417, 24.269], [10.062, 1.932, 22.801], [0.995, 1.932, 24.331], [0.992, 5.432, 24.327], [7.393, 0.182, 23.897], [5.468, 9.802, 19.024], [0.882, 0.44, 14.675], [0.674, 3.682, 22.51], [2.146, 0.178, 23.906], [6.246, 8.927, 24.32], [0.675, 0.179, 22.523], [8.48, 3.566, 20.234], [9.318, 7.363, 16.404], [6.24, 5.431, 24.318], [7.79, 7.751, 17.642], [8.682, 5.438, 24.26], [5.928, 7.38, 16.526], [3.42, 3.638, 20.216], [8.23, 0.83, 16.025], [4.511, 1.943, 20.792], [2.145, 7.174, 23.9], [2.276, 7.312, 16.562], [4.39, 8.929, 20.578], [4.805, 1.931, 22.798], [10.018, 3.482, 18.868], [6.243, 1.937, 24.322], [9.853, 1.775, 20.71], [6.38, 5.391, 17.042], [4.813, 8.926, 22.796], [10.348, 0.374, 16.286], [5.921, 0.181, 22.512], [10.148, 7.044, 18.56], [2.145, 3.678, 23.897], [5.927, 7.176, 22.498], [4.673, 5.317, 20.669], [7.922, 6.342, 13.386], [2.45, 8.381, 14.669], [10.25, 2.519, 16.099], [7.67, 4.126, 14.712], [6.866, 3.113, 13.113], [3.962, 0.628, 18.823], [1.374, 7.369, 13.694], [4.076, 6.785, 16.116], [6.004, 9.222, 15.084], [7.102, 0.447, 18.388], [5.645, 1.186, 16.43], [3.44, 2.141, 17.227], [4.628, 3.728, 18.538], [2.254, 10.047, 14.192], [5.18, 6.841, 18.749], [5.872, 0.923, 13.883], [0.498, 4.17, 15.388], [2.568, 3.086, 15.521], [8.29, 1.647, 13.262], [7.892, 10.184, 14.006], [9.281, 5.257, 16.632], [2.05, 2.094, 20.675], [5.728, 5.121, 18.709], [4.961, 3.57, 14.151], [3.622, 0.371, 15.112], [9.237, 9.187, 15.308], [3.17, 0.662, 20.554], [3.463, 2.462, 13.554], [7.71, 4.424, 16.439], [0.555, 6.602, 15.035], [1.528, 0.982, 17.426], [2.184, 5.483, 20.1], [8.278, 7.189, 19.947]]}, "run_times": ["melt and quench of 2 cells with the learned potential PET-MAD, 64 runs (177 atoms): 2,208 to 4,843 s each on 4 vCPUs (AMD EPYC, Intel Xeon).", "r²SCAN relaxation, 127 runs (177 atoms): 506 to 12,526 s each on 16 vCPUs (AMD EPYC, Intel Xeon).", "HSE06 single point, 4 runs (177 atoms): 598 to 713 s each on 16 vCPUs (AMD EPYC).", "r²SCAN relaxation, with no result as it passed its time limit: 21,604 s on 16 vCPUs (AMD EPYC)."]}